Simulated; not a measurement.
{"formula": "BiTaO4", "space_group": "I4_1/a", "property": "large polarons", "method": {"name": "r²SCAN, by Fröhlich's model and Feynman's solution of it, from the band masses, the Born charges and the vibrations at Γ", "program": "dft", "known_error": "In our tests on six simple semiconductors and halides, the electrons' coupling lay within 20% of the value that follows from measurements in five (listed by Devreese, arXiv:cond-mat/0004497) and was half of it in CuCl (whose measured phonon we took from memory), and holes, edges of d or f bands and compounds of Pb, Bi or Po weren't tested."}, "notes": ["Spin–orbit coupling is left out. Where an edge is made of the levels of Bi or Ta, other than s levels, it can change that carrier's mass severalfold, and the other values change with the mass.", "Masses are in electron masses, at the polar phonons' energy from each band edge, and α is the Fröhlich coupling. The model leaves out short-range forces, which can trap a carrier whatever its α.", "Here k is in the reciprocal vectors of the cell that is given.", "The remaining notes are on the crystal's structure and ground state.", "With spin–orbit coupling a gap in r²SCAN is usually too narrow, so it needn't be nearer the real one than the gap without."], "caution": "The crystal's structure or ground state is in some doubt; see the notes after the results.", "structure": {"origin_choice": 2, "cell": {"a": 5.324, "c": 11.322}, "sites": [["Bi", "4a", 0, 0.25, 0.125], ["Ta", "4b", 0, 0.25, 0.625], ["O", "16f", 0.1718, 0.0073, 0.7137]], "relaxed_in": "r²SCAN", "starting_structure": "a calculated one from the Alexandria database"}, "values": {"electron_frohlich_coupling": 3.54, "electron_polaron_binding_meV": 200, "electron_polaron_mass_m_e": null, "hole_frohlich_coupling": 3.32, "hole_polaron_binding_meV": 188, "hole_polaron_mass_m_e": 3.7, "mean_longitudinal_polar_phonon_meV": 55}, "ground_state": {"method": "r²SCAN", "program": "dft", "energy_above_hull_meV_per_atom": 66, "magnetic_order": "none"}, "notes_on_the_results": {"notes": ["ε∞ is 5.46 and ε₀ is 38.0, and 1/ε∞ − 1/ε₀, as a mean over directions, is 0.157. The longitudinal polar modes that screen most lie between 24 and 97 meV. One mean stands for them only roughly.", "Electrons, at a point near k = (0.52, 0.11, 0.32): the conductivity mass is 1.3, and α uses ⟨√m⟩² = 1.7. Summed over the polar modes, α is 3.54, and with a mean phonon of 54 meV the length √(ħ/2mω) is 6.4 Å. The polaron is bound by 200 meV, and its mass is 4.4. With the band's anisotropy, the coupling adds to the polaron's mass, to first order, as α = 5.21 would in a round band. By direction and band, the masses run from about 0.50 to 26 or more, so one mass stands for them only roughly. The conductivity mass and the polaron's mass are unsure, since they depend on how the band is interpolated and averaged between the calculated directions. The band is no ellipsoid, and by a rough estimate its warping could change the polaron's mass by over a fifth. So the polaron's mass counts as no value.", "Holes, at a point near k = (0.43, 0.39, 0.03): the conductivity mass is 1.6, and α uses ⟨√m⟩² = 1.6. Summed over the polar modes, α is 3.32, and with a mean phonon of 54 meV the length √(ħ/2mω) is 6.7 Å. The polaron is bound by 188 meV, and its mass is 3.7. With the band's anisotropy, the coupling adds to the polaron's mass, to first order, as α = 3.82 would in a round band. By direction and band, the masses run from about 0.83 to 4.9 or more, so one mass stands for them only roughly. The band is no ellipsoid, and by a rough estimate its warping could change the polaron's mass by a tenth to a fifth.", "Each band within 0.12 eV of an edge is calculated out to 0.4 Å⁻¹ from it, and interpolated smoothly between the calculated directions. The conductivity mass is from the carriers' mean squared speed in those bands, by Boltzmann's weights. Their kT is set to two fifths of the phonons' energy, so that a parabolic band's current would be carried at that energy.", "For the coupling and the range of masses, a band is taken as a parabola in each direction, which understates α and the polaron's mass where it flattens further out. Where it doesn't reach the phonons' energy, the parabola is fitted where it comes nearest to that, and is rough. In the coupling, a split-off band counts by its Boltzmann factor at 300 K, or is left out if it's over 0.04 eV away and flat in some direction. A polaron's mass is the conductivity mass times the factor that Feynman's whole solution gives for the ellipsoid that best fits its band.", "The remaining notes are on the crystal's structure and ground state.", "The crystal lies 66 meV per atom above another structure of this formula, a measured one (COD 1532721) in space group Pnna.", "Without spin–orbit coupling, a wide gap in r²SCAN of an oxide of Bi is typically within about 10% of the measured edge of absorption."]}, "run_times": {"this_property": ["r²SCAN DFPT Γ-point phonons, permittivity and Born charges with their ground state (12 atoms, 75 k-points, further k-points of its own for the field's response): 36 s on 16 vCPUs (Intel Xeon).", "r²SCAN single point with band energies, 2 runs (12 atoms, 75 k-points, bands at 393 k-points): 14 to 24 s each on 16 vCPUs (Intel Xeon).", "r²SCAN single point with band energies, 2 runs (12 atoms, 75 k-points, bands at 1 k-point): 7 s each on 4 vCPUs (Intel Xeon).", "r²SCAN single point with band energies (12 atoms, 75 k-points, bands at 393 k-points): 41 s on 4 vCPUs (Intel Xeon).", "Together these used 23 vCPU-minutes."]}}